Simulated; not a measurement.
{"formula": "SmAuAs2", "space_group": "Cmce", "property": "electric field gradients and quadrupole couplings", "method": {"name": "r²SCAN", "program": "our DFT code", "known_error": "These runs use's own PAW data, which differ from the ground state's."}, "notes": ["The gradients are for atoms at rest. Vzz is the tensor's principal value of largest size. A coupling is the size of eQVzz/h, for the isotope's tabulated quadrupole moment Q (Stone, IAEA, INDC(NDS)-0833, 2021). A site's number counts its element's sites in the structure's order.", "Spin–orbit coupling is left out, which can move the gradients at and beside Au. In our tests it moved some heavy elements' by next to nothing, and Bi's in Bi₂Se₃ by over half.", "In our tests on five metals of lanthanides with 4f in the core, each relaxed in both codes, our DFT code's and VASP's gradients at atoms other than the lanthanide and Pt differed by up to a quarter, and small ones and their asymmetries by more.", "Any hyperfine field from the 4f moments of Sm is left out.", "The remaining notes are on the crystal's structure and ground state.", "Sm is calculated as trivalent, with its 4f electrons held in the core, so their moment and levels are left out. Its PAW file is pslibrary's, regenerated with an added f projector that was set by agreement with VASP.", "The ground state's values with spin–orbit coupling are our DFT code's without it, plus the changes that VASP finds in r²SCAN, since our DFT code can't add it with our PAW files that hold 4f electrons in the core."], "caution": "Some of these results are doubtful; see the notes after them.", "structure": {"cell": {"a": 5.721, "b": 5.735, "c": 20.649}, "sites": [["Sm", "8f", 0, 0.2371, 0.1168], ["Au", "8e", 0.25, 0.4766, 0.25], ["As", "8d", 0.2791, 0, 0], ["As", "8f", 0, 0.2378, 0.3421]], "relaxed_in": "r²SCAN", "starting_structure": "a calculated one from the Materials Project"}, "values": {"sites": {"Sm": {"Vzz_1e21_V_per_m2": null}, "Au": {"Vzz_1e21_V_per_m2": 4.73, "asymmetry": 0.28, "Vzz_axis": "at 58° to its shortest bond (to As)", "isotope": "197Au", "quadrupole_coupling_size_MHz": 62.5, "highest_NQR_line_MHz": 31.7}, "As1": {"Vzz_1e21_V_per_m2": -30.3, "asymmetry": 0.01, "isotope": "75As", "quadrupole_coupling_size_MHz": 228, "highest_NQR_line_MHz": 114}, "As2": {"Vzz_1e21_V_per_m2": 17.6, "asymmetry": 0.03, "isotope": "75As", "quadrupole_coupling_size_MHz": 133, "highest_NQR_line_MHz": 66.3}}}, "ground_state": {"method": "r²SCAN", "program": "our DFT code", "energy_above_hull_meV_per_atom": 59, "magnetic_order_without_4f_moments": "none"}, "notes_on_the_results": {"notes": ["In 10²¹ V/m², Vzz comes out as +4.71 (asymmetry 0.24) at Sm. That isn't given as a value, since the 4f electrons are frozen as a round shell, which leaves out their own gradient.", "By Löwdin's projections in our DFT code, Au's d orbitals hold 9.70 electrons, and dxy + dx²−y² − (dxz + dyz)/2 − dz² is +0.03, with z along the axis of Vzz. These counts move charge from anions to cations, so they compare only between sites with like neighbours, and to about 0.03 electron. A positive imbalance makes Vzz more positive, but uneven p orbitals, which aren't counted, often outweigh it.", "The gradient at Au is less sure than the known error says. Those of linear gold(I) were 11 to 38% too small, and those of square-planar gold(III) up to 1.9 mm/s off, most of all where the measured one is near zero.", "At As1 and As2, a coarser mesh of k-points may change the gradient by up to a quarter, or by 0.04 × 10²¹ V/m² where it is small."]}, "run_times": {"this_property": ["Our DFT code, r²SCAN single point with electric field gradients (16 atoms, 576 k-points): 3.3 min on 4 vCPUs (Intel Xeon).", "Our DFT code, r²SCAN single point with electric field gradients on a coarser k-mesh as a check (16 atoms, 288 k-points): 2.3 min on 4 vCPUs (Intel Xeon).", "Our DFT code, r²SCAN single point (16 atoms, 288 k-points): 41 s on 16 vCPUs (AMD EPYC).", "Together these used 33 vCPU-minutes."]}}